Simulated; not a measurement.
{"formula": "RbFeTiS3", "space_group": "Cmcm", "property": "Bader charges", "method": {"name": "r²SCAN, with Bader's analysis of the density", "program": "our DFT code", "known_error": "In our tests on over 100 crystals, our DFT code's and VASP's mean charges of an element differed by 0.01 e in the median, and by about 0.3 e at most, in perchlorates, where our DFT code's match a calculation with all the electrons."}, "notes": ["A Bader charge is not an oxidation state: in a salt it's usually smaller, and in an alloy it also counts how the atoms share the space.", "Our own script averages the atoms' charges, and gives any maximum of the density on a bond between two like atoms of a non-metal or metalloid to those atoms.", "The remaining notes are on the crystal's structure and ground state.", "r²SCAN's large moments can open a gap in a chalcogenide or pnictide of Fe, Co or Ni that is really a metal, as FeSe is, though a real gap may also be over twice as wide.", "r²SCAN can choose the wrong magnetic order, or give one to a crystal that really has none.", "r²SCAN puts the magnetic metals Cr, Fe and Co too low in energy beside many of their compounds, so this crystal's energy above the hull may be too high."], "structure": {"cell": {"a": 3.63, "b": 14.968, "c": 9.529}, "sites": [["Rb", "4c", 0, 0.255, 0.25], ["Fe", "4c", 0, 0.5286, 0.25], ["Ti", "4a", 0, 0, 0], ["S", "4c", 0, 0.9382, 0.25], ["S", "8f", 0, 0.3895, 0.5522]], "relaxed_in": "r²SCAN", "starting_structure": "a calculated one from the Alexandria database"}, "values": {"mean_charges_e": {"Rb": 0.83, "Fe": 0.93, "Ti": 1.69, "S": -1.15}, "mean_basin_volumes_Å3": {"Rb": 26.3, "Fe": 11.4, "Ti": 9.8, "S": 27.3}}, "ground_state": {"method": "r²SCAN", "program": "our DFT code", "energy_above_hull_meV_per_atom": 1, "magnetic_order": "antiferromagnetic"}, "run_times": {"this_property": ["Our DFT code, r²SCAN single point with Bader charges (24 atoms, 90 k-points, spin-polarised): 43 s on 16 vCPUs (Intel Xeon)."]}}